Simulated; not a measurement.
{"formula": "BaCaAu4Bi2", "space_group": "R-3m", "property": "relaxed structure and formation energy", "method": {"name": "r²SCAN+rVV10", "program": "dft"}, "notes": ["A learned potential took the relaxation's first steps, and DFT finished it. No distortion of lower symmetry was looked for, except any that an order of spins or orbitals brings, so the crystal may be unstable against one.", "The values with spin–orbit coupling rest on a further run, with no atom moved. All the others leave it out. In our tests on four compounds of Pb, formation energies lay 0.12 eV per atom below measured enthalpies on average without the coupling, and 0.03 below with it.", "The hull is built from a list of measured and predicted phases of these elements, in the same method. Most of those were relaxed by a learned potential and then loosely by DFT, which in a few left the potential's cell as it was.", "In our tests the cohesive energies of 22 transition metals missed by 0.4 eV per atom on average, and a compound carries its elements' errors in proportion.", "Without spin–orbit coupling, which lowers free atoms of Tl, Pb, Bi and Po, the cohesive energy is too high.", "The states at the Fermi level are averaged over about 0.1 eV.", "A label such as Au1 counts that element's sites, in the structure's order.", "The formation energy is relative to bcc Ba, fcc Ca, fcc Au and rhombohedral Bi.", "Our list of phases has no other structure of this formula, so none was compared."], "values": {"formation_energy_eV_per_atom": -0.518, "energy_above_hull_meV_per_atom": 136, "cohesive_energy_eV_per_atom": 3.62, "band_gap_eV": 0.0, "states_at_fermi_level_per_eV_per_atom": 0.42, "unenhanced_sommerfeld_coefficient_mJ_per_K2_per_mol_of_atoms": 0.99, "density_g_per_cm3": 11.48, "volume_Å3_per_atom": 25.0, "magnetic_order": "none", "formation_energy_with_spin_orbit_eV_per_atom": -0.484, "band_gap_with_spin_orbit_eV": 0.0, "states_at_fermi_level_with_spin_orbit_per_eV_per_atom": 0.4, "dimensions_of_bonding": 3, "is_polar": false, "nearest_neighbours_Å": {"Ca–Au": 2.92, "Au–Bi": 3.01, "Ba–Au": 3.33}, "neighbours": {"Ba": "8 Au (6 at 3.33 and 2 at 3.68 Å) and 6 Bi at 3.79 Å", "Ca": "8 Au (2 at 2.92 and 6 at 3.04 Å) [cube]", "Au1": "4 Bi (1 at 3.01 and 3 at 3.16 Å), 3 Ca at 3.04 Å, 6 Au (3 at 3.40 and 3 at 3.55 Å) and 1 Ba at 3.68 Å", "Au2": "1 Ca at 2.92 Å, 3 Bi at 3.01 Å, 3 Ba at 3.33 Å and 3 Au at 3.55 Å", "Bi": "7 Au (4 at 3.01 and 3 at 3.16 Å), 3 Ca at 3.60 Å and 3 Ba at 3.79 Å"}, "lowest_mixture_of_other_formulas": [{"formula": "BaAu2Bi2", "space_group": "P2_1/m", "share_of_atoms": 0.357, "formation_energy_eV_per_atom": -0.57, "structure_is_by_analogy": true}, {"formula": "Ca2Au7", "space_group": "Cmcm", "share_of_atoms": 0.321, "formation_energy_eV_per_atom": -0.547, "structure_is_by_analogy": true}, {"formula": "BaAuBi", "space_group": "P6_3/mmc", "share_of_atoms": 0.161, "formation_energy_eV_per_atom": -0.918}, {"formula": "CaAuBi", "space_group": "F-43m", "share_of_atoms": 0.161, "formation_energy_eV_per_atom": -0.794, "structure_is_from": "the Materials Project"}], "energy_above_that_mixture_meV_per_atom": 136}, "structure": {"cell": {"a": 5.034, "c": 27.338}, "sites": [["Ba", "3a", 0, 0, 0], ["Ca", "3b", 0, 0, 0.5], ["Au", "6c", 0, 0, 0.1345], ["Au", "6c", 0, 0, 0.393], ["Bi", "6c", 0, 0, 0.2446]], "relaxed_in": "r²SCAN+rVV10", "before_relaxation": {"source": "a calculated one from the Alexandria database", "space_group": "R-3m", "cell": {"a": 5.1, "c": 28.036}, "sites": [["Ba", "3a", 0, 0, 0], ["Ca", "3b", 0, 0, 0.5], ["Au", "6c", 0, 0, 0.132], ["Au", "6c", 0, 0, 0.3937], ["Bi", "6c", 0, 0, 0.2438]]}}, "notes_on_the_results": {"notes": ["No lower state came from starting with parallel or opposed spins."], "on_the_method": {"known_error": "On compounds with a large volume per atom in our tests, it missed measured formation enthalpies by 0.06 eV per atom and volumes by 1.7% on average. Its competing phases and elements may have used any of our builds. Put on one zero, their energies agreed within 0.13 meV per atom in nine of ten, but about one magnetic run in fifty ended in another state."}}, "run_times": {"relaxation_and_ground_state": ["The learned potential PET-MAD, first guess at the structure, which DFT may not use (8 atoms): 13 s on 4 vCPUs (AMD EPYC).", "r²SCAN+rVV10 single point, 8 runs (8 atoms): from 10 s (196 k-points, light settings) to 27 s (196 k-points, spin-polarised, light settings) on 4 vCPUs, summing to 2.1 min.", "r²SCAN+rVV10 single point, 4 runs (16 atoms, spin-polarised, light settings): from 8 s (98 k-points) to 27 s (100 k-points) on 16 vCPUs, summing to 74 s.", "r²SCAN+rVV10 relaxation (8 atoms, 242 k-points, 5 steps): 10 s on 16 vCPUs (AMD EPYC).", "r²SCAN+rVV10 single point with band energies (8 atoms, 256 k-points, bands at 150 k-points): 13 s on 16 vCPUs (AMD EPYC).", "r²SCAN+rVV10 single point with density of states (8 atoms, 108 k-points, 864-point k-mesh for the density of states): 8 s on 16 vCPUs (AMD EPYC).", "r²SCAN+rVV10+SOC single point with density of states (8 atoms, 108 k-points, 864-point k-mesh for the density of states): 21 s on 16 vCPUs (AMD EPYC).", "Together these used 43 vCPU-minutes."]}}